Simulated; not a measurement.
{"stack_from_the_bottom_up": "Rh(111) | 2 atomic planes of Ti(0001) | Rh(111)", "subject": "The electrical resistance and the adhesion of a thin crystalline layer between two conductors, as at the floor of a via in a chip's wiring.", "series": ["Conductors on both sides of 2 atomic planes of Ti(0001) (what changes is the conductor, and with it the match of the lattices)", "Films of Ti(0001) between two crystals of Rh(111) (what changes is the film's thickness)"], "method": {"structure": "Plane-wave PAW r²SCAN in our DFT code, at 0 K, with a smooth cutoff centred on 450 eV and no spin–orbit coupling. The slab has 186 atoms and 99 Å², with vacuum beyond it and a dipole correction. Its crystals share one plane lattice, at which each bulk was relaxed along the normal. Each lead's outer planes keep that bulk's spacing, and the upper ones move as one block. The rest was relaxed with 8 k-points in the plane and 0.2 eV of Gaussian smearing, without spin.", "search": "The learned potentials PET-MAD-XS and PET-MAD proposed forms, in 945 relaxations and short anneals. Those varied each crystal's translation and twin, and the number of each lead's atoms at its face (by whole formula units), which come from or go to its bulk. The first, independent searches ended 0.00 and 0.09 J/m² over PET-MAD's lowest, and others went on from their forms, so a lower one may well exist. r²SCAN relaxed 6 forms, and the lowest that kept both leads' crystals whole is given, whose start PET-MAD had put 0.09 J/m² over its own. The faces, their terminations and orientation, and the repeat were chosen, and not searched. The interfaces were kept sharp, so mixing and reaction weren't tried.", "resistance": "Landauer transmission at zero bias between two semi-infinite perfect crystals, from plane-wave PAW DFT in our DFT code, in r²SCAN, PBEsol and LAK (the meta-GGA of Lebeda, Aschebrock and Kümmel), all on one structure. The junction's potential comes from a slab of 346 atoms, with about 15 Å or more of each crystal, k-points that span 38 Å or more, a Gaussian smearing of 0.1 eV and no search for lower electronic states. Each crystal's potential comes from a bulk run of its own. The plane waves fade out smoothly around 450 eV in r²SCAN, 360 eV in PBEsol and 570 eV in LAK. The conductance per area, G, is averaged over the electrons' energies at 300 K, with the atoms at rest, and is summed over 52 inequivalent k-points in r²SCAN, on a fixed mesh of 10×10. With G₁ and G₂ the perfect crystals' ballistic conductances, the specific resistance is 1/G − (1/G₁ + 1/G₂)/2, a formula that takes the arriving electrons' directions to be randomised. 1 fΩ m² is 10⁻¹⁵ Ω m².", "adhesion": "The work of adhesion parts two materials. A bare lead is left with a perfect, pure face, for which any atoms come from or go to its bulk, and a film stays on its other side. The stack has the same layers from both ends, so only its upper side was parted. Each half keeps the stack's plane lattice, and was shaken and relaxed by r²SCAN, with no search for reconstructions. The energies are single points with 16 k-points and 0.15 eV of smearing, extrapolated to none, each with a search for lower electronic states, which tries other magnetic orders in r²SCAN only. PBEsol and RPBE use r²SCAN's structures, scaled evenly to their own mean volume of the two leads."}, "checks_and_errors": {"resistance": "This method missed its lab check. On sharp joins of 27 pairs of elemental metals, the main method differed from the resistances measured in cold, mostly sputtered multilayers by a factor of 1.8 on average, with 16 too high, and several off by over threefold. A magnet counted by a quarter of the sum of its two spins' resistances. Without the 4 pairs that mix most in those samples the mean factor was 1.6. Where two pairs' measurements differ by over 75%, it ordered them rightly 83% of the time. Through a layer of h-BN it was many orders of magnitude under the one measurement, whose transferred sheet may not have been in clean contact. We found no usable measurement for a conducting liner, a residue or a compound's join. As a second code, SIESTA with TBtrans repeated 88 of our smaller junctions in PBEsol, on the same structures and by the same formula. Of those, 53 had a liner or residue, and 81 were drawn at random. It gave no result on 2 more. It hadn't finished 2 more. Our DFT code's whole resistance differed from SIESTA's by a median 1.9%, and by at most 17%.", "adhesion": "Works of adhesion missed our lab check, on 12 similar pairs, nearly all with Cu. Clean cells at 0 K differed from the measurements, most of which were made hot, by 99% of their size on average (10 too high).", "our_tests_of_these_stacks": "In 12 stacks, longer leads with refined k-points moved the resistance by under 4%, but by 9% through graphene. In eight, denser k-points moved the work by under 1%. Relaxing 4 Å more of each lead moved the work by up to 3%, and the resistance by up to 4% in six joins and by 5, 9 and 21% through three crystalline films. In 11 such stacks drawn at random, a search of twice the effort from another seed found a form over 0.01 J/m² lower once, by 0.08 J/m². The match matters more: Mo(001) | TiN(001) | Mo(001) had about three times the resistance and twice the adhesion with Mo[100] along TiN[110], atom for atom, as with their cube axes aligned, at 8:9 cells.", "limits": "The film has no vacancies or grain boundaries, and its atoms are at rest, so it lacks a real film's own resistivity, and its resistance needn't rise with its thickness. A real liner is often amorphous, off its formula or oxidised. A small repeat has no widely spaced misfit dislocations, and fixes the crystals' orientation and strain."}, "layers_in_r²SCAN": {"lower Rh": {"crystal": "fcc", "surface_cells": 16, "principal_strains_in_the_plane_percent": [-0.5, -0.5], "strain_along_the_normal_percent": 0.3}, "Ti": {"crystal": "hcp", "surface_cells": 13, "principal_strains_in_the_plane_percent": [1.0, 1.0], "height_from_its_lowest_atom_to_its_highest_A": 2.34, "mean_and_largest_distance_of_an_atom_from_its_crystal's_site_A": [0.11, 0.15], "least_angle_between_its_closest_rows_and_those_of_the_crystal_below_deg": 14}, "upper Rh": {"crystal": "fcc", "surface_cells": 16, "principal_strains_in_the_plane_percent": [-0.5, -0.5], "strain_along_the_normal_percent": 0.3, "least_angle_between_its_closest_rows_and_those_of_the_crystal_below_deg": 14, "orientation": "the lower lead's, turned by 180° about the normal"}, "atoms_added_to_the_lower_and_the_upper_lead's_perfect_face": [0, 0]}, "resistance": {"by_method": {"r²SCAN": {"specific_resistance_fOhm_m2": 1.35, "conductance_per_fOhm_m2": 0.5548, "perfect_crystal's_ballistic_conductance_per_fOhm_m2": 2.22, "percent_of_channels_reflected": 75.0, "change_in_the_resistance_on_every_other_k_point_percent": 0.1}, "PBEsol": {"specific_resistance_fOhm_m2": 1.25, "conductance_per_fOhm_m2": 0.5875, "perfect_crystal's_ballistic_conductance_per_fOhm_m2": 2.22, "percent_of_channels_reflected": 73.5, "change_in_the_resistance_on_every_other_k_point_percent": -0.1}, "LAK": {"specific_resistance_fOhm_m2": 1.44, "conductance_per_fOhm_m2": 0.5298, "perfect_crystal's_ballistic_conductance_per_fOhm_m2": 2.23, "percent_of_channels_reflected": 76.3, "change_in_the_resistance_on_every_other_k_point_percent": 0.1}}, "range_across_methods_as_percent_of_their_mean": 14.0, "what_it_adds_to_a_via_of_10_by_10_nm_in_r²SCAN_ohm": 13.5}, "adhesion": {"Ti | upper Rh": {"work_of_adhesion_J_m2": {"r²SCAN": 5.36, "PBEsol": 5.58, "RPBE": 4.59}, "work_functions_of_the_parted_faces_in_r²SCAN_eV": {"lower half": 4.12, "upper half": 5.16}}}, "with_copper_for_comparison": {"Cu(111) | 2 atomic planes of Ti(0001) | Cu(111)": {"specific_resistance_fOhm_m2": {"r²SCAN": 3.03, "PBEsol": 2.28, "LAK": 3.81}, "work_of_adhesion_J_m2": {"r²SCAN": 3.3, "PBEsol": 3.6, "RPBE": 2.69}}}, "bonds_and_charges_in_r²SCAN": {"lower Rh | Ti": {"spacing_of_the_two_first_layers_A": 2.11, "their_ranges_of_heights_A": [0.23, 0.08], "pairs_of_the_two_materials": {"Rh-Ti": {"shortest_A": 2.29, "within_3.44_A": {"per_nm2": 48.5, "mean_A": 2.78}}}, "atoms_at_the_interface": {"lower Rh": {"Rh": {"atoms": 16, "mean_hirshfeld_moment_muB": -0.01}}, "Ti": {"Ti": {"atoms": 13, "mean_hirshfeld_moment_muB": 0.0}}}}, "Ti | upper Rh": {"spacing_of_the_two_first_layers_A": 2.1, "their_ranges_of_heights_A": [0.09, 0.15], "pairs_of_the_two_materials": {"Ti-Rh": {"shortest_A": 2.3, "within_3.44_A": {"per_nm2": 48.5, "mean_A": 2.78}}}, "atoms_at_the_interface": {"Ti": {"Ti": {"atoms": 13, "mean_hirshfeld_moment_muB": 0.0}}, "upper Rh": {"Rh": {"atoms": 16, "mean_hirshfeld_moment_muB": -0.01}}}}, "the leads' deeper relaxed planes": {"lower Rh": {"Rh": {"atoms": 32, "mean_hirshfeld_moment_muB": -0.06}}, "upper Rh": {"Rh": {"atoms": 32, "mean_hirshfeld_moment_muB": -0.06}}}}, "notes": ["r²SCAN found moments of up to 0.3 μB in the stack, 1.2 μB in the lower half and 0.4 μB in the upper half, counting the slab's far faces.", "PBEsol found moments of up to 0.8 μB in the lower half, counting the slab's far faces.", "RPBE found moments of up to 1.0 μB in the lower half, counting the slab's far faces."], "structure": {"about": "The relaxed slab. Its first 32 atoms and its next 32 are perfect crystal, which the lower and the upper lead continue.", "cell_A": [[10.6948, 0.0, 0.0], [-5.3474, 9.262, 0.0], [0.0, 0.0, 38.0]], "atoms_A": [["Rh", 5.347, 3.087, 8.7], ["Rh", 4.011, 5.403, 8.7], ["Rh", 2.674, 7.718, 8.7], ["Rh", 6.684, 0.772, 8.7], ["Rh", 8.021, 3.087, 8.7], ["Rh", 6.684, 5.403, 8.7], ["Rh", 5.347, 7.718, 8.7], ["Rh", 9.358, 0.772, 8.7], ["Rh", 0.0, 3.087, 8.7], ["Rh", -1.337, 5.403, 8.7], ["Rh", -2.674, 7.718, 8.7], ["Rh", 1.337, 0.772, 8.7], ["Rh", 2.674, 3.087, 8.7], ["Rh", 1.337, 5.403, 8.7], ["Rh", 0.0, 7.718, 8.7], ["Rh", 4.011, 0.772, 8.7], ["Rh", 4.011, 3.859, 6.5], ["Rh", 2.674, 6.175, 6.5], ["Rh", 1.337, 8.49, 6.5], ["Rh", 5.347, 1.544, 6.5], ["Rh", 6.684, 3.859, 6.5], ["Rh", 5.347, 6.175, 6.5], ["Rh", 4.011, 8.49, 6.5], ["Rh", 8.021, 1.544, 6.5], ["Rh", -1.337, 3.859, 6.5], ["Rh", -2.674, 6.175, 6.5], ["Rh", -4.011, 8.49, 6.5], ["Rh", 0.0, 1.544, 6.5], ["Rh", 1.337, 3.859, 6.5], ["Rh", 0.0, 6.175, 6.5], ["Rh", -1.337, 8.49, 6.5], ["Rh", 2.674, 1.544, 6.5], ["Rh", 2.685, 3.075, 28.505], ["Rh", 4.022, 0.76, 28.505], ["Rh", 0.012, 7.706, 28.505], ["Rh", 1.348, 5.391, 28.505], ["Rh", 0.012, 3.075, 28.505], ["Rh", 1.348, 0.76, 28.505], ["Rh", -2.662, 7.706, 28.505], ["Rh", -1.325, 5.391, 28.505], ["Rh", 8.033, 3.075, 28.505], ["Rh", 9.37, 0.76, 28.505], ["Rh", 5.359, 7.706, 28.505], ["Rh", 6.696, 5.391, 28.505], ["Rh", 5.359, 3.075, 28.505], ["Rh", 6.696, 0.76, 28.505], ["Rh", 2.685, 7.706, 28.505], ["Rh", 4.022, 5.391, 28.505], ["Rh", 1.348, 3.847, 30.705], ["Rh", 2.685, 1.532, 30.705], ["Rh", -1.325, 8.478, 30.705], ["Rh", 0.012, 6.163, 30.705], ["Rh", -1.325, 3.847, 30.705], ["Rh", 0.012, 1.532, 30.705], ["Rh", -3.999, 8.478, 30.705], ["Rh", -2.662, 6.163, 30.705], ["Rh", 6.696, 3.847, 30.705], ["Rh", 8.033, 1.532, 30.705], ["Rh", 4.022, 8.478, 30.705], ["Rh", 5.359, 6.163, 30.705], ["Rh", 4.022, 3.847, 30.705], ["Rh", 5.359, 1.532, 30.705], ["Rh", 1.348, 8.478, 30.705], ["Rh", 2.685, 6.163, 30.705], ["Rh", 9.439, 0.764, 15.374], ["Rh", 8.084, 3.005, 15.334], ["Rh", 6.66, 5.368, 15.39], ["Rh", 5.347, 7.718, 15.452], ["Rh", 1.378, 0.771, 15.389], ["Rh", 0.078, 3.099, 15.226], ["Rh", -1.37, 5.33, 15.229], ["Rh", -2.721, 7.654, 15.376], ["Rh", 3.994, 0.811, 15.382], ["Rh", 2.713, 3.185, 15.337], ["Rh", 1.288, 5.469, 15.236], ["Rh", -0.104, 7.708, 15.336], ["Rh", 6.659, 0.739, 15.383], ["Rh", 5.389, 3.081, 15.385], ["Rh", 3.977, 5.475, 15.378], ["Rh", 2.657, 7.757, 15.39], ["Rh", 8.013, 1.513, 13.068], ["Rh", 6.697, 3.83, 13.081], ["Rh", 5.346, 6.172, 13.1], ["Rh", 4.006, 8.493, 13.099], ["Rh", 0.019, 1.538, 13.064], ["Rh", -1.334, 3.825, 13.028], ["Rh", -2.693, 6.161, 13.065], ["Rh", -4.01, 8.494, 13.1], ["Rh", 2.689, 1.573, 13.081], ["Rh", 1.361, 3.883, 13.029], ["Rh", -0.035, 6.187, 13.03], ["Rh", -1.362, 8.511, 13.069], ["Rh", 5.346, 1.544, 13.074], ["Rh", 4.038, 3.869, 13.069], ["Rh", 2.668, 6.197, 13.067], ["Rh", 1.302, 8.491, 13.081], ["Rh", 6.685, 2.308, 10.874], ["Rh", 5.354, 4.634, 10.878], ["Rh", 4.011, 6.949, 10.881], ["Rh", 2.67, 9.252, 10.877], ["Rh", -1.336, 2.302, 10.866], ["Rh", -2.676, 4.624, 10.865], ["Rh", -4.017, 6.946, 10.881], ["Rh", -0.001, -0.004, 10.88], ["Rh", 1.34, 2.32, 10.866], ["Rh", -0.002, 4.631, 10.855], ["Rh", -1.352, 6.95, 10.867], ["Rh", 2.664, 0.006, 10.878], ["Rh", 4.013, 2.321, 10.875], ["Rh", 2.681, 4.64, 10.867], ["Rh", 1.329, 6.949, 10.866], ["Rh", 5.338, 0.001, 10.875], ["Ti", 3.764, 7.15, 17.508], ["Ti", 6.64, 6.618, 17.507], ["Ti", -1.165, 5.944, 17.43], ["Ti", 1.739, 4.983, 17.432], ["Ti", 4.6, 4.341, 17.447], ["Ti", 7.412, 3.796, 17.433], ["Ti", -0.544, 2.948, 17.429], ["Ti", 2.379, 2.192, 17.432], ["Ti", 5.357, 1.539, 17.48], ["Ti", 8.159, 0.793, 17.444], ["Ti", 0.317, 0.112, 17.506], ["Ti", -2.037, 8.746, 17.444], ["Ti", 0.935, 7.889, 17.432], ["Ti", 2.059, 6.668, 19.769], ["Ti", 5.055, 6.053, 19.756], ["Ti", -2.785, 5.382, 19.77], ["Ti", 0.009, 4.625, 19.68], ["Ti", 3.005, 3.972, 19.768], ["Ti", 5.922, 3.215, 19.765], ["Ti", 8.643, 2.358, 19.764], ["Ti", 0.755, 1.828, 19.768], ["Ti", 3.624, 1.19, 19.765], ["Ti", 6.526, 0.212, 19.764], ["Ti", 4.07, 8.804, 19.754], ["Ti", -3.749, 8.283, 19.754], ["Ti", -0.923, 7.549, 19.767], ["Rh", 6.721, 0.849, 21.961], ["Rh", 2.706, 7.797, 21.834], ["Rh", 3.939, 5.392, 21.838], ["Rh", 5.271, 3.052, 21.961], ["Rh", 4.088, 0.694, 21.958], ["Rh", 0.105, 7.697, 21.867], ["Rh", 1.331, 5.363, 21.813], ["Rh", 2.632, 3.001, 21.868], ["Rh", 1.415, 0.7, 21.832], ["Rh", -2.622, 7.634, 21.834], ["Rh", -1.291, 5.39, 21.814], ["Rh", -0.004, 3.107, 21.812], ["Rh", 9.412, 0.835, 21.835], ["Rh", 5.359, 7.709, 21.81], ["Rh", 6.608, 5.365, 21.835], ["Rh", 7.994, 3.161, 21.866], ["Rh", 5.356, 1.532, 24.186], ["Rh", 1.372, 8.502, 24.147], ["Rh", 2.682, 6.187, 24.12], ["Rh", 3.985, 3.858, 24.149], ["Rh", 2.69, 1.497, 24.148], ["Rh", -1.32, 8.443, 24.149], ["Rh", 0.021, 6.163, 24.117], ["Rh", 1.34, 3.838, 24.117], ["Rh", 0.03, 1.522, 24.12], ["Rh", -3.997, 8.456, 24.125], ["Rh", -2.684, 6.151, 24.121], ["Rh", -1.332, 3.86, 24.117], ["Rh", 8.058, 1.558, 24.15], ["Rh", 4.038, 8.494, 24.125], ["Rh", 5.336, 6.172, 24.125], ["Rh", 6.66, 3.858, 24.148], ["Rh", 4.015, 2.302, 26.343], ["Rh", 0.013, 9.245, 26.343], ["Rh", 1.347, 6.94, 26.332], ["Rh", 2.672, 4.625, 26.329], ["Rh", 1.351, 2.3, 26.332], ["Rh", -2.661, 9.236, 26.337], ["Rh", -1.327, 6.922, 26.33], ["Rh", 0.009, 4.619, 26.327], ["Rh", -1.317, 2.31, 26.33], ["Rh", -5.33, 9.25, 26.33], ["Rh", -4.004, 6.927, 26.33], ["Rh", -2.669, 4.617, 26.332], ["Rh", 6.695, 2.309, 26.343], ["Rh", 8.041, -0.002, 26.336], ["Rh", 4.016, 6.941, 26.33], ["Rh", 5.344, 4.623, 26.336]]}, "run_times": ["r²SCAN relaxation of a bulk crystal, in our DFT code, 2 runs (1 to 2 atoms): 4 to 5 s each on 8 vCPUs (AMD EPYC).", "r²SCAN relaxation of the bulk crystals on their common plane lattice, in our DFT code (1 atoms): 22 s on 8 vCPUs (AMD EPYC).", "search for the stack's forms with the learned potentials PET-MAD-XS and PET-MAD, 4 runs (181 to 186 atoms): 975 to 2,742 s each on 16 vCPUs (AMD EPYC, Intel Xeon).", "r²SCAN relaxation of the stack, in our DFT code, 6 runs (181 to 186 atoms): 442 to 1,922 s each on 32 vCPUs (AMD EPYC, Intel Xeon).", "r²SCAN single point of a strained bulk crystal, in our DFT code (1 atoms): 17 s on 8 vCPUs (AMD EPYC).", "r²SCAN single point, in our DFT code (186 atoms): 10,196 s on 32 vCPUs (Intel Xeon).", "r²SCAN relaxation of one of the parted halves, in our DFT code, 2 runs (80 to 106 atoms): 160 to 1,636 s each on 16 vCPUs (AMD EPYC, Intel Xeon).", "r²SCAN single point, in our DFT code, in which at least one calculation stopped for want of memory: 3,175 s on 16 vCPUs (Intel Xeon).", "r²SCAN single point, in our DFT code, 2 runs (106 atoms): 188 to 205 s each on one H100.", "r²SCAN relaxation of one of the parted halves, in our DFT code (106 atoms): 723 s on 32 vCPUs (Intel Xeon).", "PBEsol relaxation of a bulk crystal, in our DFT code (1 atoms): 9 s on 8 vCPUs (AMD EPYC).", "PBEsol single point, in our DFT code, 3 runs (80 to 186 atoms): 22 to 46 s each on one H100.", "RPBE relaxation of a bulk crystal, in our DFT code (1 atoms): 6 s on 8 vCPUs (AMD EPYC).", "RPBE single point, in our DFT code, 3 runs (80 to 186 atoms): 24 to 45 s each on one H100.", "r²SCAN single point, in our DFT code (80 atoms): 4,851 s on 16 vCPUs (AMD EPYC).", "r²SCAN transmission in our DFT code (346 atoms): 217 s on one H100.", "PBEsol transmission in our DFT code (346 atoms): 173 s on one H100.", "LAK transmission in our DFT code (346 atoms): 280 s on one H100."]}